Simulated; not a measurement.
{"formula": "V2MnFe", "space_group": "P4/mmm", "property": "plasma frequency and Fermi velocity", "method": {"name": "r²SCAN", "program": "The DFT code and BoltzTraP2 26.3.1", "known_error": "In our tests on 28 metals, its plasma frequencies missed the measured ones by 13% in the median and were mostly too high, most of all in the magnets Fe and FeSn, at 1.7 and 2.6 times the measured."}, "notes": ["BoltzTraP2 interpolated the bands from 336 irreducible k-points. The sums over the Fermi surface are at 300 K, without spin–orbit coupling. The plasma frequency is Drude's, unscreened. All electrons are taken to have one mean free path λ, which isn't calculated. Correlations that make electrons heavier are left out.", "These are the figures of the magnetic order that is given, and can change much with that order.", "The remaining notes are on the crystal's structure and ground state.", "r²SCAN puts the magnetic metals Cr, Fe and Co too low in energy beside many of their compounds, so one that has been made can seem unstable, most of all where that element is among its competing phases.", "r²SCAN can give a metal moments that are too large, or that the real one lacks, and can choose the wrong order.", "r²SCAN's large moments on V made several metals' volumes over 5% too large in our tests."], "values": {"plasma_frequency_eV": 4.82, "rms_fermi_velocity_1e5_m_per_s": 5.47, "resistivity_times_mean_free_path_1e-16_ohm_m2": 12.1, "lowest_plasma_frequency_eV": 4.79, "highest_plasma_frequency_eV": 4.88, "resistivity_times_mean_free_path_along_best_axis_1e-16_ohm_m2": 11.7, "resistivity_times_mean_free_path_along_worst_axis_1e-16_ohm_m2": 12.3, "spin_polarisation_of_current_percent": 87}, "structure": {"cell": {"a": 4.217, "c": 2.976}, "sites": [["V", "2e", 0, 0.5, 0.5], ["Mn", "1a", 0, 0, 0], ["Fe", "1c", 0.5, 0.5, 0]], "relaxed_in": "r²SCAN", "starting_structure": "a calculated one from the Alexandria database"}, "ground_state": {"method": "r²SCAN", "program": "dft", "energy_above_hull_meV_per_atom": 14, "magnetic_order": "ferrimagnetic"}, "notes_on_the_results": {"notes": ["The plasma frequency is 4.79 eV in the ab plane and 4.88 along c, with a root mean square of 4.82.", "The resistivity times λ is 12.3 × 10⁻¹⁶ Ω m² in the ab plane and 11.7 along c, with a harmonic mean of 12.1.", "The mean plasma frequency is 4.66 eV for the majority spin and 1.23 eV for the minority spin, which add in squares. In these sums the two spins have 0.31 and 0.09 states per eV and atom, with root-mean-square velocities of 5.98 and 2.98 × 10⁵ m/s. With one relaxation time, the current's spin polarisation is 87%, in favour of the majority spin."]}, "run_times": {"this_property": ["r²SCAN single point with band energies, 3 runs (4 atoms, 3,872 k-points, spin-polarised): from 14 s (bands at 320 k-points) to 17 s (bands at 336 k-points) on 16 vCPUs (Intel Xeon), summing to 46 s.", "BoltzTraP2, band interpolation and Boltzmann transport, 2 runs (4 atoms): 18 s (15 bands, 150 irreducible k-points) and 18 s (14 bands, 336 irreducible k-points) on 4 vCPUs (AMD EPYC).", "Together these used 15 vCPU-minutes."]}}